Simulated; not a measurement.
{"formula": "RbAg2FeV2O8", "space_group": "P-3", "property": "lattice thermal conductivity", "of": {"temperature_K": 600}, "method": {"name": "the phonons' Boltzmann equation with three-phonon, four-phonon and isotope scattering but none by spins, and wave-like tunnelling between branches, on forces from r²SCAN+U", "program": "The DFT code, phono3py 4.13 and FourPhonon 1.3, with our own scripts for the force constants", "known_error": "In our tests near 300 K, some in PBEsol, crystals that were too anharmonic for this method or had imaginary modes came out at 0.3 to 4 times the measured value."}, "notes": ["The crystal is taken as perfectly ordered, and any mixing of its elements on one kind of site, as in a solid solution, would usually lower the conductivity, and greatly if their masses differ widely.", "An element's sites are numbered in the order in which the structure lists them.", "Wavevectors q are in the reciprocal axes of the conventional cell.", "The remaining notes are on the crystal's structure and ground state.", "In our tests on oxides, the gap in r²SCAN with a U missed measured ones by 0.5 eV on average, and was about as often too wide as too narrow.", "r²SCAN+U can choose the wrong magnetic order, or give one to a crystal that really has none."], "caution": "Some of these results are doubtful; see the notes after them.", "values": {"conductivity_W_per_m_K": null}, "structure": {"cell": {"a": 5.465, "c": 7.428}, "sites": [["Rb", "1a", 0, 0, 0], ["Ag", "2d", "1/3", "2/3", 0.2673], ["Fe", "1b", 0, 0, 0.5], ["V", "2d", "1/3", "2/3", 0.7304], ["O", "2d", "1/3", "2/3", 0.9534], ["O", "6g", 0.0787, 0.332, 0.6572]], "relaxed_in": "r²SCAN+U (U = 2.5 eV on Fe and 1 eV on V)", "starting_structure": "a calculated one from the Materials Project"}, "ground_state": {"method": "r²SCAN+U", "program": "dft", "energy_above_hull_meV_per_atom": 0, "magnetic_order": "antiferromagnetic"}, "notes_on_the_results": {"notes": ["The conductivity isn't settled, since at 600 K the calculated widths of its phonons are on average 10.9% of their frequencies, and we trust this perturbation theory only up to 8%. Without four-phonon scattering, whose calculated rates are unsure once they are so high, the mean width would be 7.1%. The fitted force constants give no imaginary phonon.", "The solution itself came to 1.07 W/(m K), as a mean over directions. That and the figures below may be far off, and count as no values. In our tests, crystals that were too anharmonic mostly came out at 0.4 to 0.9 times their measured conductivities, but CuI at 4 times. The force constants were fitted to the forces in 50 randomly displaced supercells, with Born charges found by perturbation theory with PBEsol+U, on the crystal as relaxed in that, with a U of 3.5 eV on Fe and 2.4 eV on V.", "By direction, the solution came to 1.14 W/(m K) in the plane of a and b, and 0.95 along c.", "The forces are those of the antiferromagnetic state that was calculated, at 0 K. Its spins then have less symmetry than the crystal, so the fit averages the force constants over their domains, and misses the harmonic forces by 0.3%. Heat that the spins carry is left out, and so is their scattering of phonons. That scattering would lower the lattice's part, above all where the spins are disordered. In our test at 300 K, MnF₂, MnO and MnTe, and NiO and Fe₂O₃ with a U, came out at 0.7 to 1.4 times their measured conductivities, but Cr₂O₃ at 3.4 times.", "The heat capacity is 2.80 MJ/(m³ K). In displacements as large as classical thermal motion's, the cubic forces are 24% of the harmonic ones. The strongest bonds set that figure, which says little of a loosely held atom. Over all the modes, most of which carry little heat, the phonons' widths are on average 10.9% of their frequencies, and would be 7.1% without four-phonon scattering. Four-phonon collisions make 33% of the scattering of those that carry the heat.", "Half of the heat is carried by phonons below 43 cm⁻¹, and nine tenths below 295, in a spectrum that reaches 952 and whose widest gap runs from 438 to 709. Half is carried by free paths of over 11 nm, in modes that hold 0.43% of the heat capacity. Half is carried by phonons that are faster than 2.2 km/s, and half by those that live longer than 3.0 ps. These medians follow whichever modes still carry the heat, so more scattering can raise them.", "By frequency, in steps of 100 cm⁻¹ from zero, the shares of the heat are 76, 9, 5, 3, 1, 0, 0 and 4%, with 2% above 800. By branch, counted from the lowest at each wavevector, the first 6 carry 21, 33, 16, 1, 1 and 1%, and the other 36 together 26%.", "These are the 8 modes with the largest shares of the heat on this mesh of 567 wavevectors, each with its number of equivalent wavevectors, its frequency, speed and lifetime, and their joint share: branch 2 at q = (1/9, 0, 0), ×6, 22 cm⁻¹, 2.8 km/s, 16 ps, 8.7%; branch 3 at q = (0, 0, 1/7), ×2, 29 cm⁻¹, 4.3 km/s, 13 ps, 4.8%; branch 2 at q = (1/9, 0, 1/7), ×6, 28 cm⁻¹, 2.6 km/s, 11 ps, 4.5%; branch 3 at q = (1/9, 0, 0), ×6, 43 cm⁻¹, 5.0 km/s, 2.4 ps, 4.3%; branch 1 at q = (1/9, 0, 0), ×6, 19 cm⁻¹, 2.4 km/s, 7.9 ps, 3.3%; branch 2 at q = (0, 1/9, 1/7), ×6, 25 cm⁻¹, 2.4 km/s, 9.1 ps, 3.1%; branch 3 at q = (0, 1/9, 1/7), ×6, 51 cm⁻¹, 4.3 km/s, 2.8 ps, 3.0%; branch 3 at q = (1/9, 0, 1/7), ×6, 50 cm⁻¹, 4.3 km/s, 2.9 ps, 3.0%. The modes nearest Γ also stand for the longer waves that the mesh misses, so their shares, and those of the lowest frequencies, depend on the mesh. The four-phonon rates are sampled at random, so the lifetime and share of a mode that is scattered mostly that way can be far off.", "It would be 34% higher without four-phonon scattering, the same with one isotope of each element, and the same by relaxation times. Tunnelling between modes gives 43% of it, or 0.46 W/(m K), which is left out of the shares of the heat above. Our own correction for the longest sound waves, which phono3py's mesh samples poorly, gives 10% of the conductivity. In grains of 100 nm, whose walls scatter every phonon, it is 0.99 W/(m K), or 93% as much. That includes 0.46 W/(m K) of tunnelling, which was calculated again with the walls' scattering added to the modes' widths. Of the heat in those grains, tunnelling aside, half is carried below 45 cm⁻¹ and nine tenths below 336, and the lowest three branches carry 65%. With tunnelling, the conductivity within such a grain is 1.05 W/(m K) along a, 1.05 along b and 0.87 along c. Tunnelling isn't calculated again for the mean values without four-phonon scattering and with one isotope of each element, but is held at 0.46 W/(m K).", "By the fitted force constants, the lowest optical mode at Γ is 62 cm⁻¹, moving the atoms mostly along c, with 95% of its kinetic energy on Ag; and the lowest mode of the waves that double the cell, at A, is 42 cm⁻¹, moving the atoms mostly perpendicular to c, with 56% of its kinetic energy on Ag, 19% on O (17% on O2), 15% on V and 10% on Fe. A mode can be low because its atoms are heavy, so these shares needn't show which atom is held most loosely.", "At 600 K its phonons are strongly damped. Heat then also shifts their frequencies, which is left out, and can change the value by a third or more.", "A separate calculation of its harmonic spectrum, by frozen waves, found no imaginary mode at its own wavevectors."]}, "run_times": {"this_property": ["Drawing of randomly displaced supercells: 2 s on 4 vCPUs (AMD EPYC).", "r²SCAN+U single point, 54 runs (spin-polarised): from 18 s (84 atoms, 4 k-points) to 88 s (140 atoms, 6 k-points) on 16 vCPUs (AMD EPYC), summing to 38 min.", "PBEsol+U single point, 2 runs (28 atoms, spin-polarised): 11 s (36 k-points) and 18 s (96 k-points) on 16 vCPUs (AMD EPYC).", "PBEsol+U relaxation (28 atoms, 36 k-points, spin-polarised, 6 steps): 21 s on 16 vCPUs (AMD EPYC).", "PBEsol+U single point with band energies, 3 runs (28 atoms, 96 k-points, spin-polarised): from 28 s (bands at 34 k-points) to 66 s (bands at 117 k-points) on 16 vCPUs (AMD EPYC), summing to 2.4 min.", "PBEsol+U DFPT permittivity and Born charges with their ground state (28 atoms, 45 k-points, further k-points of its own for the field's response, spin-polarised): 1.8 min on 16 vCPUs (AMD EPYC).", "phono3py and FourPhonon, phonon Boltzmann transport with three-phonon scattering and randomly sampled four-phonon processes, after a fit of force constants to given forces (14 atoms, 567 three-phonon q-points): 3.3 min on 16 vCPUs (AMD EPYC).", "Together these used 12 vCPU-hours."]}}